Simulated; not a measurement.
{"material": "amorphous Si₄₃C₃₆H₂₁ at 2.448 g/cm³", "family": "covalent amorphous films", "design": {"base": "Si", "second": "C", "second_percent": 36, "third": "H", "third_percent": 21, "fourth": null, "fourth_percent": 0, "packing": 102}, "nominal_atomic_percent": {"C": 36.0, "H": 21.0, "Si": 43.0}, "method": "One cell of this glass, which learned potentials quenched from the melt and DFT then relaxed. One cell's values scatter about the glass's. Springs hindered gas molecules from forming while it was hot, and where there is Si they also hinder any O from bonding to C or H. The density is an input. So fast a quench leaves far more dangling bonds than a real film has, and the composition may really crystallise or unmix. VASP then calculated the cells in r²SCAN+rVV10 at one k-point, without spin. A cell counts as relaxed if no force is over 0.15 eV/Å. A learned potential proposes how the ions follow a strain or a field, and directions in which it slides are pinned. That can leave one cell's modulus a fifth too high. The moduli are Voigt's averages, an upper bound. Neighbours are counted within 0.4 Å of the sum of their covalent radii but not across four-membered rings, and their means are over the atoms other than hydrogen. The mean bond length averages each kind of bond's median, and leaves out bonds to hydrogen. The formation energy is from the elements' crystals and molecules, whose runs had their own cutoff and k-meshes, with no correction. The electrons' responses are plain r²SCAN's. The spectrum is of independent electrons on a finer mesh, with the empty bands raised by HSE06's shift. The index is at 633 nm, from ε∞ in a finite field, with that spectrum's dispersion. A defect's absorption can pull a cell's index below √ε∞.", "check_against_measurements": {"summary": "Against measurements on deposited films, at their measured densities, this method's mean error, and its root-mean-square error in a change, were: Young's modulus 15% high and 31% (9 cases, and 4 with no value); index 31% high and 76% (10 cases, and 7 with no value); dielectric constant κ 4% low and 23% (13 cases, and 1 with no value). Over amorphous materials of all sorts, they were 1% high and 2% for 50 bond lengths, and 1% high and 13% for 53 coordination numbers. The index did no better than predicting no change. No formation energy or thermal conductivity was compared.", "properties": {"Young's modulus": {"bar": "missed, with an error in a change of 31%, against a bar of 22% and 143% for predicting no change", "least_change_taken_as_resolved": "37%"}, "dielectric constant κ": {"bar": "missed, with an error in a change of 23%, against a bar of 15% and 40% for predicting no change", "least_change_taken_as_resolved": "27%"}, "mean bond length": {"bar": "missed, with an error in a change of 2.7% among films, against a bar of 2% and 22% for predicting no change", "least_change_taken_as_resolved": "4%"}, "mean coordination number": {"bar": "missed, with an error in a change of 13% (15% among films), against a bar of 10% and 69% for predicting no change", "least_change_taken_as_resolved": "17%"}}, "failed": {"refractive index": "an error in a change of 76%, against a bar of 3.5% and 18% for predicting no change"}}, "atoms_in_the_cell": {"C": 41, "H": 24, "Si": 49}, "density_g_per_cm3": 2.448, "youngs_modulus_gpa": 200.13, "mean_coordination": 3.922, "mean_bond_length_angstrom": 1.94, "formation_energy_ev_per_atom": 0.09, "pressure_gpa": -5.229, "static_dielectric_constant": 10.12, "refractive_index": 2.796, "bulk_modulus_gpa": 99.87, "shear_modulus_gpa": 85.818, "electronic_dielectric_constant": 6.501, "hse06_gap_between_levels_at_gamma_ev": 1.707, "failures": [], "structure_from_the_learned_potential": {"cubic_cell_side_angstrom": 10.869, "positions_angstrom": {"C": [[5.84, 4.259, 7.256], [4.763, 7.999, 1.184], [7.618, 3.158, 9.396], [8.053, 1.869, 6.624], [7.926, 7.881, 1.138], [1.08, 0.274, 0.853], [3.935, 5.068, 1.711], [1.244, 4.47, 2.745], [6.682, 3.583, 4.618], [9.171, 3.704, 3.762], [9.977, 6.796, 3.131], [4.999, 3.819, 10.052], [3.05, 10.291, 3.129], [8.138, 0.922, 3.588], [0.444, 1.599, 3.438], [2.629, 9.263, 5.931], [8.345, 9.346, 6.965], [10.517, 0.264, 5.662], [5.035, 1.476, 8.106], [1.516, 6.493, 4.738], [6.011, 10.867, 1.87], [3.839, 4.301, 4.794], [0.691, 3.612, 5.688], [10.075, 2.949, 0.797], [2.702, 6.063, 9.939], [1.965, 7.716, 1.789], [0.457, 5.829, 7.911], [5.137, 0.705, 4.403], [2.617, 1.313, 5.832], [6.835, 6.781, 5.776], [7.425, 8.793, 3.963], [8.758, 4.662, 6.803], [3.207, 1.932, 1.981], [2.869, 3.788, 7.786], [3.91, 6.621, 6.929], [4.246, 7.41, 4.017], [2.075, 3.234, 10.744], [6.993, 3.296, 1.563], [6.393, 5.935, 2.997], [10.682, 3.039, 8.551], [10.322, 9.547, 2.814]], "H": [[1.118, 6.554, 7.421], [6.409, 7.495, 8.249], [6.214, 5.687, 0.495], [10.706, 8.786, 0.213], [9.453, 5.888, 2.825], [6.011, 1.22, 10.689], [2.27, 1.344, 8.522], [9.584, 0.371, 8.246], [1.186, 10.015, 7.887], [0.044, 7.035, 10.397], [0.115, 8.55, 6.636], [5.371, 8.913, 6.729], [4.586, 10.221, 10.442], [8.597, 10.132, 10.6], [8.717, 0.81, 1.095], [6.856, 5.888, 9.341], [3.499, 0.814, 10.248], [3.4, 10.401, 8.464], [0.004, 9.025, 3.617], [5.232, 0.401, 8.055], [9.86, 0.777, 9.974], [0.125, 1.988, 8.528], [8.585, 5.088, 0.224], [4.557, 7.84, 9.265]], "Si": [[3.313, 6.728, 0.759], [3.491, 8.492, 2.645], [6.709, 10.562, 3.687], [3.351, 7.23, 8.624], [7.333, 1.366, 1.887], [2.511, 1.453, 0.244], [7.417, 4.314, 3.132], [0.675, 9.284, 1.317], [6.177, 7.368, 4.158], [0.815, 9.783, 6.206], [3.434, 10.779, 4.989], [0.314, 3.689, 10.305], [5.049, 2.631, 4.918], [1.899, 4.582, 4.569], [6.093, 2.363, 6.884], [8.15, 8.188, 5.615], [10.638, 3.24, 2.658], [2.999, 7.454, 5.421], [0.782, 5.923, 9.771], [5.868, 2.199, 9.61], [3.197, 1.911, 7.498], [0.998, 4.05, 7.465], [4.524, 5.545, 3.455], [2.614, 3.728, 1.67], [6.379, 4.538, 8.979], [10.284, 1.115, 0.465], [8.096, 2.385, 4.755], [7.737, 8.924, 10.546], [4.42, 0.672, 2.669], [8.893, 8.268, 2.636], [1.814, 0.755, 2.523], [9.922, 4.446, 5.294], [5.465, 4.308, 0.87], [8.838, 3.126, 7.914], [9.968, 0.299, 3.759], [3.217, 4.198, 9.601], [0.985, 6.457, 2.852], [8.353, 3.616, 0.237], [10.457, 6.666, 4.989], [0.927, 1.777, 5.287], [8.401, 8.208, 8.343], [7.05, 4.912, 6.04], [9.568, 6.275, 7.333], [5.606, 7.461, 6.965], [9.008, 0.208, 6.899], [2.658, 9.317, 7.82], [6.399, 7.032, 1.49], [5.585, 9.585, 0.463], [4.088, 4.747, 6.687]]}}, "structure_relaxed_by_dft": {"cubic_cell_side_angstrom": 10.869, "positions_angstrom": {"C": [[5.849, 4.26, 7.232], [4.714, 7.995, 1.182], [7.6, 3.142, 9.38], [8.052, 1.851, 6.542], [7.885, 7.858, 1.122], [1.219, 0.248, 0.853], [3.91, 5.093, 1.718], [1.239, 4.5, 2.771], [6.609, 3.535, 4.6], [9.136, 3.736, 3.765], [9.956, 6.785, 3.19], [4.995, 3.853, 10.029], [3.01, 10.261, 3.208], [8.056, 0.976, 3.378], [0.379, 1.576, 3.45], [2.659, 9.298, 6.095], [8.407, 9.38, 6.953], [10.789, 0.399, 6.184], [5.078, 1.495, 8.084], [1.519, 6.532, 4.773], [5.883, 10.84, 1.833], [3.817, 4.352, 4.794], [0.692, 3.606, 5.676], [10.07, 2.965, 0.81], [2.696, 6.039, 9.938], [1.948, 7.706, 1.789], [0.459, 5.811, 7.909], [5.188, 0.615, 4.434], [2.808, 1.475, 5.661], [6.902, 6.78, 5.744], [7.438, 8.813, 3.92], [8.747, 4.628, 6.811], [3.216, 1.946, 2.047], [2.876, 3.771, 7.785], [3.974, 6.609, 6.947], [4.247, 7.434, 4.052], [2.085, 3.21, 10.768], [6.909, 3.387, 1.535], [6.367, 5.946, 2.992], [10.679, 3.01, 8.559], [10.294, 9.512, 2.672]], "H": [[1.12, 6.56, 7.444], [6.555, 7.52, 8.221], [6.15, 5.783, 0.412], [10.845, 8.806, 0.054], [9.443, 5.852, 2.934], [5.9, 1.264, 10.723], [2.318, 1.209, 8.383], [9.241, 0.464, 8.459], [1.482, 9.727, 8.581], [0.045, 7.004, 10.415], [0.156, 8.585, 6.846], [5.472, 8.91, 6.744], [4.549, 10.171, 10.355], [8.546, 10.141, 10.603], [7.991, 1.133, 0.59], [6.88, 5.892, 9.322], [3.61, 0.928, 10.234], [3.799, 10.277, 8.481], [10.773, 9.197, 3.619], [5.276, 0.418, 8.028], [9.818, 0.645, 10.209], [0.112, 1.951, 8.527], [8.578, 5.086, 0.179], [4.813, 7.506, 9.326]], "Si": [[3.278, 6.719, 0.766], [3.479, 8.485, 2.672], [6.703, 10.562, 3.604], [3.499, 7.174, 8.684], [7.116, 1.445, 1.744], [2.577, 1.437, 0.28], [7.349, 4.316, 3.134], [0.735, 9.26, 1.245], [6.195, 7.381, 4.143], [0.843, 9.787, 6.322], [3.477, 10.749, 5.031], [0.314, 3.648, 10.322], [4.838, 2.559, 4.936], [1.892, 4.612, 4.591], [6.096, 2.372, 6.805], [8.153, 8.276, 5.57], [10.635, 3.275, 2.665], [3.018, 7.48, 5.487], [0.782, 5.896, 9.772], [5.856, 2.217, 9.605], [3.256, 1.91, 7.45], [1.0, 4.017, 7.459], [4.503, 5.568, 3.461], [2.61, 3.729, 1.697], [6.387, 4.541, 8.952], [10.332, 1.06, 0.657], [8.065, 2.35, 4.664], [7.691, 8.934, 10.558], [4.381, 0.621, 2.714], [8.887, 8.238, 2.593], [1.816, 0.75, 2.568], [9.91, 4.426, 5.316], [5.427, 4.374, 0.852], [8.827, 3.083, 7.897], [9.802, 0.451, 2.821], [3.208, 4.181, 9.607], [0.977, 6.473, 2.88], [8.334, 3.604, 0.233], [10.475, 6.703, 5.042], [0.926, 1.739, 5.306], [8.378, 8.232, 8.323], [7.052, 4.881, 6.006], [9.583, 6.23, 7.298], [5.678, 7.444, 6.948], [9.062, 0.267, 6.989], [2.811, 9.302, 8.021], [6.349, 7.02, 1.473], [5.518, 9.574, 0.425], [4.104, 4.741, 6.681]]}}, "run_times": ["melt and quenches on learned NEPs in LAMMPS, and an anneal on PET-MAD-S 1.6, 6 runs (114 to 116 atoms): 2,999 to 3,363 s each on 4 vCPUs (Intel Xeon).", "r²SCAN+rVV10 relaxation in VASP, 6 runs (114 to 116 atoms): 195 to 866 s each on 16 vCPUs (AMD EPYC, Intel Xeon).", "r²SCAN response to a field in VASP, 4 runs (114 to 116 atoms): 569 to 1,275 s each on 16 vCPUs (AMD EPYC).", "r²SCAN+rVV10 force constants in VASP, 4 runs (114 to 116 atoms): 402 to 458 s each on 16 vCPUs (Intel Xeon).", "r²SCAN+rVV10 elastic constants in VASP, 6 runs (114 to 116 atoms): 591 to 911 s each on 16 vCPUs (AMD EPYC, Intel Xeon).", "HSE06 levels in VASP, 4 runs (114 to 116 atoms): 70 to 105 s each on 16 vCPUs (AMD EPYC, Intel Xeon).", "r²SCAN optical spectrum in VASP, 4 runs (114 to 116 atoms): 314 to 407 s each on 16 vCPUs (AMD EPYC)."]}